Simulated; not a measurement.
{"formula": "Rb2AgGdF6", "space_group": "Fm-3m", "property": "band gap", "method": {"name": "HSE06, without phonons or spin–orbit coupling", "program": "dft", "known_error": "In our tests on ten ionic halides to which it gave 4 to 6 eV, HSE06 was 1.1 to 2.6 eV narrower than the measured band gap."}, "notes": ["The least direct gap is taken within one spin.", "HSE06 with spin–orbit coupling isn't set up here for magnets.", "The remaining notes are on the crystal's structure and ground state.", "r²SCAN can choose the wrong magnetic order, or give one to a crystal that really has none."], "caution": "The crystal's structure or ground state is in some doubt; see the notes after the results.", "values": {"band_gap_eV": 4.53, "gap_type": "indirect", "valence_top_at": "L", "conduction_bottom_at": "Γ", "least_direct_gap_eV": 4.86, "least_direct_gap_at": "Γ", "band_gap_with_spin_orbit_eV": null}, "structure": {"cell": {"a": 9.187}, "sites": [["Rb", "8c", 0.25, 0.25, 0.25], ["Ag", "4a", 0, 0, 0], ["Gd", "4b", 0.5, 0.5, 0.5], ["F", "24e", 0.2609, 0, 0]], "relaxed_in": "r²SCAN", "starting_structure": "a guess, made by putting other elements into another crystal's structure, and relaxing or resizing it with learned potentials"}, "ground_state": {"method": "r²SCAN", "program": "dft", "energy_above_hull_meV_per_atom": 73, "band_gap_eV": 3.12, "magnetic_order": "ferromagnetic", "kind_of_order_is_decided_in_this_method": false}, "notes_on_the_results": {"notes": ["Both edges belong to the majority spin.", "The remaining notes are on the crystal's structure and ground state.", "The magnetic order is undecided, since the lowest states are too close to rank with confidence."]}, "run_times": {"this_property": ["HSE06 single point with band energies (10 atoms, 3×3×3 k-mesh, bands at 3 k-points, spin-polarised): 18 s on 16 vCPUs (Intel Xeon)."]}}